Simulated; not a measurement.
{"formula": "NiPtAu2Sn6", "space_group": "P2_1/c", "property": "plasma frequency and Fermi velocity", "method": {"name": "r²SCAN", "program": "The DFT code and BoltzTraP2 26.3.1", "known_error": "In our tests on 28 metals, its plasma frequencies missed the measured ones by 13% in the median and were mostly too high, most of all in the magnets Fe and FeSn, at 1.7 and 2.6 times the measured."}, "notes": ["BoltzTraP2 interpolated the bands from 2604 irreducible k-points. The sums over the Fermi surface are at 300 K, without spin–orbit coupling. The plasma frequency is Drude's, unscreened. All electrons are taken to have one mean free path λ, which isn't calculated. Correlations that make electrons heavier are left out.", "The remaining notes are on the crystal's structure and ground state.", "r²SCAN puts grey tin, the reference for Sn, about 0.1 eV per atom too far below white tin, the metal (against the real difference in Mehl et al., arXiv:2010.07168). So a metal's formation energy can be about 0.1 eV too high for each Sn atom, as our fit to measured intermetallics also finds, with a wide scatter. That changes its energy above the hull only where elemental Sn is a competing phase."], "values": {"plasma_frequency_eV": 3.58, "rms_fermi_velocity_1e5_m_per_s": 5.6, "resistivity_times_mean_free_path_1e-16_ohm_m2": 23.2, "lowest_plasma_frequency_eV": 3.28, "highest_plasma_frequency_eV": 3.81, "resistivity_times_mean_free_path_along_best_axis_1e-16_ohm_m2": 20.6, "resistivity_times_mean_free_path_along_worst_axis_1e-16_ohm_m2": 26.5}, "structure": {"cell": {"a": 7.12, "b": 6.542, "c": 11.758, "beta": 125.7}, "sites": [["Ni", "2a", 0, 0, 0], ["Pt", "2d", 0.5, 0, 0.5], ["Au", "4e", 0.2197, 0.1398, 0.7371], ["Sn", "4e", 0.1002, 0.1826, 0.4198], ["Sn", "4e", 0.225, 0.6693, 0.4123], ["Sn", "4e", 0.3924, 0.5244, 0.7396]], "relaxed_in": "r²SCAN", "starting_structure": "a calculated one from the Alexandria database"}, "ground_state": {"method": "r²SCAN", "program": "dft", "energy_above_hull_meV_per_atom": 69, "magnetic_order": "none"}, "notes_on_the_results": {"notes": ["The plasma frequency is 3.81 eV at 13° from c, 3.62 along b and 3.28 at 13° from the normal to the bc plane, with a root mean square of 3.58. On their own k-mesh, these sums have 0.35 states per eV and atom at the Fermi level.", "The resistivity times λ is 20.6 × 10⁻¹⁶ Ω m² at 14° from c, 23.3 along b and 26.5 at 14° from the normal to the bc plane, with a harmonic mean of 23.2."]}, "run_times": {"this_property": ["r²SCAN single point with band energies, 12 runs (20 atoms, 96 k-points): from 33 s (bands at 53 k-points) to 3.9 min (bands at 868 k-points) on 16 vCPUs, summing to 20 min.", "BoltzTraP2, band interpolation and Boltzmann transport, 5 runs (20 atoms, 8 bands): from 3 s (53 irreducible k-points) to 43 s (2,604 irreducible k-points) on 4 vCPUs (AMD EPYC), summing to 62 s.", "Together these used 5.5 vCPU-hours."]}}